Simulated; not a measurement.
{"formula": "Bi2WO6", "space_group": "Pca2_1", "property": "the gap in a hybrid whose share of exact exchange follows the crystal's screening", "method": {"name": "a dielectric-dependent hybrid, starting from the crystal as relaxed in r²SCAN", "program": "dft", "run_in": "DD-r²SCANH with spin–orbit coupling", "in_general": "DD-r²SCANH is r²SCAN with a share 1/ε∞ of exact exchange at every range. Elements beyond Ni bring spin–orbit coupling, except beside some lanthanides. Zero-point motion, narrowing wide gaps by up to 1 eV, is omitted. Allowing for both, over 39 solids (Riemelmoser et al., 2026, Nat. Commun. 17, 8323) its mean error was 0.1 eV for gaps under 4.5 eV and 0.4 above. HSE06 rivals it only below 2 eV. The DFT code gives the permittivity and the levels, and our own scripts find the band edges among them.", "caveats": ["This hybrid has no fitted number, but its authors chose r²SCAN as its base by agreement with measured band gaps, and this crystal may have been among those compared."]}, "notes": ["The DFT code calculated the crystal as relaxed in r²SCAN, with no atom moved, in the dielectric-dependent hybrid DD-r²SCANH, which here is r²SCAN with 17.6% exact exchange at every range."], "values": {"band_gap_by_DD-r²SCANH_in_eV": 3.73, "excess_of_the_least_direct_gap_over_the_band_gap_by_DD-r²SCANH_in_eV": 0, "electronic_permittivity_by_r²SCAN": 5.68}, "structure": {"cell": {"a": 5.48, "b": 16.569, "c": 5.5}, "sites": [["Bi", "4a", 0.0228, 0.0768, 0], ["Bi", "4a", 0.0242, 0.5768, 0.4917], ["W", "4a", -0.0042, 0.7503, 0.0297], ["O", "4a", 0.0701, 0.1422, 0.6092], ["O", "4a", 0.0755, 0.643, 0.0977], ["O", "4a", 0.2149, 0.7694, 0.7952], ["O", "4a", 0.2283, 0.2688, 0.8498], ["O", "4a", 0.2356, 1.0003, 0.2863], ["O", "4a", 0.2352, 0.5005, 0.7766]], "relaxed_in": "r²SCAN", "starting_structure": "a measured one from the Crystallography Open Database"}, "notes_on_the_results": {"notes": ["That share is the inverse of the electronic permittivity, which by perturbation theory in r²SCAN is 5.68, the mean of the principal values 5.55, 5.73 and 5.77.", "Band gap in DD-r²SCANH, with spin–orbit coupling: 3.73 eV, direct, at a point near k = (0.15, 0, 0). Without the coupling the band gap is 3.80 eV. The change that the coupling makes was found on a coarser k-mesh. Here k is in the reciprocal axes of the conventional cell."]}, "run_times": {"this_calculation": ["r²SCAN DFPT permittivity and Born charges with their ground state (36 atoms, 32 k-points, further k-points of its own for the field's response): 5 s on one H100 GPU.", "r²SCAN-based global hybrid single point with band energies, 2 runs (36 atoms): 4.6 min (9 k-points, bands at 8 k-points) and 12 min (18 k-points, bands at 7 k-points) on 16 vCPUs.", "r²SCAN+SOC single point with band energies (36 atoms, 12 k-points, with a search for the band edges over many further k-points): 33 s on 16 vCPUs (AMD EPYC).", "r²SCAN-based global hybrid+SOC single point with band energies (36 atoms, 9 k-points, bands at 3 k-points): 19 min on 8 vCPUs (AMD EPYC).", "Together these used 7.1 vCPU-hours and 5 s of an H100."]}}